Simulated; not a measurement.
{"formula": "TaCl4", "space_group": "C2/m", "property": "the formation energy and the cohesive energy", "method": {"name": "the RPA on formation and cohesion, starting from the crystal as relaxed in r²SCAN+rVV10", "program": "VASP 6.6.1", "as_run": ["VASP calculated the energy by the RPA, with exact exchange, on r²SCAN's orbitals, for the structure that r²SCAN+rVV10 relaxed, and moved no atom."], "by_quantity": ["formation energy, cohesive energy: RPA"], "in_general": "Exact exchange plus correlation in the random-phase approximation (RPA), on r²SCAN's orbitals, for the relaxed crystal, its elements and most free atoms, without vibrations. It takes metals and magnets. In our tests it missed 41 measured formation enthalpies by 0.05 eV per atom on average, and r²SCAN by 0.07. Twelve light insulators' cohesive energies were 0.1 to 0.4 eV per atom below the measurements in Goldzak et al. (2022). VASP gives the exchange and correlation energies. In a second check, our DFT code repeats them for the crystal and most elements, but no free atom. Our own scripts combine and extrapolate runs with several cutoffs, k-meshes, boxes and frozen cores.", "caveats": ["The error is judged from the changes with the k-mesh and from tests against a second program. The cohesive energy's error also has an allowance for the free atoms, which is largest, and partly a guess, for an open d shell. Both errors leave out the RPA's own error.", "The RPA's orbitals, r²SCAN's and not PBEsol's, were chosen here partly because they matched measured energies and volumes slightly better, in tests that may have included this crystal."]}, "notes": ["VASP calculated the energy by the RPA, with exact exchange, on r²SCAN's orbitals, for the structure that r²SCAN+rVV10 relaxed, and moved no atom.", "The error is judged from the changes with the k-mesh and from tests against a second program. The cohesive energy's error also has an allowance for the free atoms, which is largest, and partly a guess, for an open d shell. Both errors leave out the RPA's own error. The calculations went as far as 27 k-points for TaCl₄, with reduced cutoffs on the finest mesh."], "structure": {"cell": {"a": 11.755, "b": 6.752, "c": 8.177, "beta": 131.78}, "sites": [["Ta", "4g", 0, 0.2185, 0], ["Cl", "4i", 0.2172, 0, 0.1814], ["Cl", "4i", 0.3116, 0, 0.8423], ["Cl", "8j", 0.0299, 0.2446, 0.3078]], "relaxed_in": "r²SCAN+rVV10", "starting_structure": "a measured one from the Crystallography Open Database"}, "values": {"formation_energy_by_the_RPA_in_eV_per_atom": -1.46, "cohesive_energy_by_the_RPA_in_eV_per_atom": 4.0}, "notes_on_the_results": {"notes": ["Formation energy by the RPA: −1.46 ± 0.03 eV per atom, from bcc Ta (space group Im-3m) and Cl₂ molecules, whose energies were found beforehand. Solid Ta is as r²SCAN+rVV10 relaxed it.", "r²SCAN+rVV10 itself gives a formation energy of −1.629 eV per atom.", "Cohesive energy by the RPA: 4.00 ± 0.07 eV per atom, from free atoms, without zero-point motion. For comparison, it gives 8.1 ± 0.3 for bcc Ta and 1.16 for Cl₂ molecules, in eV per atom.", "r²SCAN+rVV10 itself gives a cohesive energy of 4.35 eV per atom. On the same structure as the RPA, exact exchange alone gives 2.4 eV per atom. All of these leave out spin–orbit coupling, which lowers a free atom of Ta, whose shell is open. That alone would make a measured cohesive energy lower, by up to about 0.12 eV per atom."], "on_the_method": {"uncertainty_of_the_calculation": {"formation energy": "0.03 eV per atom", "cohesive energy": "0.07 eV per atom"}}}, "run_times": {"this_calculation": ["Choice of k-meshes: 1 s on 4 vCPUs (Intel Xeon).", "VASP, r²SCAN ground state, 4 runs (10 atoms): from 20 s (4 k-points) to 2.0 min (6×6×6 k-mesh) on 16 vCPUs, summing to 3.3 min.", "VASP, RPA@r²SCAN total energy with its ground state (10 atoms, 4 k-points, 400 eV cutoff, all bands, 267 eV response cutoff): 15 min on 32 vCPUs (Intel Xeon).", "VASP, RPA@r²SCAN total energy at reduced cutoffs with its ground state (10 atoms, 4 k-points, 320 eV cutoff, bands to 220 eV, 150 eV response cutoff): 4.1 min on 16 vCPUs (AMD EPYC).", "VASP, RPA@r²SCAN total energy at reduced cutoffs with its ground state, 2 runs (10 atoms, 320 eV cutoff, bands to 220 eV, 150 eV response cutoff): 7.4 min (12 k-points) and 39 min (3×3×3 k-mesh) on 32 vCPUs (AMD EPYC).", "Together these used 35 vCPU-hours."]}}